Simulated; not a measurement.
{"title": "Ligand's substitution by a radical, on α-cristobalite SiO₂(101) with 4.9 single silanols per nm²: first SiH₂(NEt₂)₂ binds at O–H and loses NEt₂ as HNEt₂; and in this step the radical OH replaces the grafted group's H, which leaves as a radical", "sort": "ligand's substitution by a radical", "process": "Steps of this sort occur in a plasma's half-cycle of atomic layer deposition. These molecules and this surface are one of many combinations that were calculated for comparison, and need not be a working process.", "equation": "O–SiH₂(NEt₂)* + OH → O–SiH(NEt₂)(OH)* + H", "notation": "A star marks what is bound to the surface. The atoms before a grafted atom count the surface's hydrogens that its ligands have taken, and it may be bonded to more. NEt₂ is diethylamido.", "surface": "α-cristobalite SiO₂(101) with 4.9 single silanols per nm², carrying the product of O–H* + SiH₂(NEt₂)₂ → O–SiH₂(NEt₂)* + HNEt₂. Its Si atom is bonded to one O of the face's own", "molecules": ["SiH₂(NEt₂)₂, bis(diethylamino)silane (BDEAS)", "OH, hydroxyl radical"], "series": [{"series": "on α-cristobalite SiO₂(101) with 4.9 single silanols per nm²: first SiH₂(NEt₂)₂ binds at O–H and loses NEt₂ as HNEt₂; and in this step the radical OH replaces the grafted group's L, which leaves as a radical", "what_changes": "which ligand L reacts", "here": "H"}, {"series": "on α-cristobalite SiO₂(101) with 4.9 single silanols per nm²: first SiH₂(NEt₂)₂ binds at O–H and loses NEt₂ as HNEt₂; and in this step the radical R replaces the grafted group's H, which leaves as a radical", "what_changes": "the radical R", "here": "OH"}], "method": {"slab": "The slab was cut from the bulk crystal, with two sheets of tetrahedra. Its lowest layers are held at the bulk's places, and their cut bonds are capped with H. Its top was annealed with the learned potential PET-MAD-S 1.6, and r²SCAN+rVV10 then chose among several forms. The cell has r²SCAN+rVV10's own lattice constants. For this record DFT relaxed all but the 40 held atoms of the slab's 129 (Si₃₃C₄H₂₇NO₆₄), in a periodic cell of 12.86 by 12.86 Å at 99° (1.63 nm²) that is 25 Å high.", "dft": "Plane-wave PAW DFT in our DFT code, with a cutoff of 540 eV (around which the plane waves fade out), the Γ point alone, Gaussian smearing of 0.01 eV and a dipole correction. Each gas is one molecule in a box, at the same cutoff. Structures were converged on r²SCAN+rVV10's own forces, to 0.03 eV/Å unless a doubt says otherwise, by our optimiser, in which a learned potential only chooses the next point. Each energy is then a single point with a search for lower electronic states, magnetic ones included. The values in HSE06-D3(BJ), rev-vdW-DF2, RPBE and ωB97M-V are such single points on r²SCAN+rVV10's structures, and not those methods' own minima or saddles. RPBE has no dispersion term, so can put a state that dispersion binds, as it does a large adsorbed molecule, far too high.", "search": "Paths were searched with the potential PET-MAD (PET-MAD-S 1.6, learned from r²SCAN without spin), with D3(BJ) added. From 2 choices of reacting atoms it relaxed 224 poses with the bonds half made, tried to climb from 35 of them to saddles, and drove the bonds from 20 other starts, and found 6 paths, repeats included. 2 of the lowest paths were then tried in DFT. The record gives one that runs downhill from the gas if there is one, and otherwise the lowest, preferring those without side reactions. A lower path, or another reaction altogether, may exist. Any barrier between the gas and the path's start wasn't searched for in DFT.", "clusters": "A value “on a cluster” is the slab's in ωB97M-V, plus the named method's less ωB97M-V's on H6NO2Si, which is cut from each structure around the reacting atoms, with H on its 3 cut bonds. A gas is its own cluster. Those runs are our DFT code's, all-electron and scalar-relativistic, with the functionals in x2c-TZVPPall with added diffuse functions, and with no counterpoise correction. CCSD(T) is on restricted Hartree–Fock orbitals, with a frozen core and frozen natural orbitals, in x2c-TZVPPall, and MP2 adds the step to x2c-QZVPPall with diffuse functions, without extrapolating. Whatever the cluster leaves out, such as most of a molecule's binding by dispersion, stays the hybrid's. As a test of the cut, the change from r²SCAN+rVV10 to ωB97M-V in the reaction energy differs by 0.01 eV between cluster and slab, or 1% of that value.", "zero_point_terms": "They are harmonic, from the vibrations of 7 atoms at and around the reacting bonds, with all the others held. Each is for r²SCAN+rVV10's own states, and needn't suit a method whose value is between others.", "warnings": "The optimiser's points go through the program's interface for dynamics, which can warn of a trajectory's energy whenever the search jumps to an unrelated structure. A real change of electronic state at a given structure shows against its single point, and is then listed as a doubt."}, "known_errors": ["This sort of step hasn't been checked against measurements. Where 17 of our saddles' energies from the gas were set against experiments, mostly for small molecules on silicon and metals, r²SCAN+rVV10 was off by 0.38 eV on average (70% of their mean size), and too low in 16. On the same structures the error was 0.30 eV (55%) in rev-vdW-DF2, 0.28 eV (51%) in RPBE.", "In 97 random steps of this kind, searched with one potential, a second search with twice the tries found a path more than 0.1 eV lower, or one with no barrier, in 16, where barriers averaged 0.9 eV. Three slower ones hadn't ended, and neither search can find a mechanism that wasn't among its routes.", "On our structures, mostly of non-metals, VASP's single points repeated 133 of r²SCAN+rVV10's barriers to 0.008 eV on average (1% of their mean size), and 159 reaction energies to 0.012 eV (1%). A finer k-mesh moved such values by under 0.01 eV on average (under 1%), and by 0.17 eV at most.", "Energies are electronic ones, extrapolated to no smearing, with no zero-point, thermal or entropy terms and no spin–orbit coupling. They hold for this slab and coverage, and the slab's size wasn't varied for this case."], "doubts": ["Some of these results are doubtful; see the notes after them."], "reacting_bonds": {"site_and_mechanism": "at the grafted Si", "bonds_to_form": ["Si112–O130"], "bonds_to_break": ["Si112–H114"]}, "outcome": "No saddle was found, and the barrier is unknown. The path ran downhill, but from a shallow minimum 0.73 eV above the adsorbed complex, and the way there wasn't calculated. So from that complex this path needs at least that much.", "values": [{"quantity": "barrier", "definition": "No saddle was found, in r²SCAN+rVV10. The other methods didn't test that.", "eV": null}, {"quantity": "adsorption energy, with the surface already a radical", "definition": "The energy of the adsorbed complex less that of the reactants apart. In that state the surface already has unpaired spins, so the gas isn't merely adsorbed. Only places near the reacting sites were searched.", "eV": {"r²SCAN+rVV10": -2.31, "CCSD(T) on a cluster": -2.13, "HSE06-D3(BJ)": -2.18, "rev-vdW-DF2": -2.26, "RPBE": -1.85, "ωB97M-V": -2.15}, "agreement": "The slab's 4 methods with dispersion agree on the sign, and span 0.16 eV, or 7% of r²SCAN+rVV10's value. RPBE, without dispersion, has the same sign as r²SCAN+rVV10.", "zero_point_term_to_add_eV": {"r²SCAN+rVV10": 0.15}}, {"quantity": "reaction energy", "definition": "The energy of the products apart less that of the reactants apart. It's negative where the step releases energy. The surface after was relaxed from this path's end, and may not be in its lowest form.", "eV": {"r²SCAN+rVV10": -1.84, "CCSD(T) on a cluster": -1.87, "HSE06-D3(BJ)": -1.83, "rev-vdW-DF2": -1.78, "RPBE": -1.54, "ωB97M-V": -1.87}, "agreement": "The slab's 4 methods with dispersion agree on the sign, and span 0.09 eV, or 5% of r²SCAN+rVV10's value. RPBE, without dispersion, has the same sign as r²SCAN+rVV10.", "zero_point_term_to_add_eV": {"r²SCAN+rVV10": -0.06}}, {"quantity": "reaction energy before anything leaves", "definition": "The energy of the path's end less that of the reactants apart.", "eV": {"r²SCAN+rVV10": -1.7, "CCSD(T) on a cluster": -1.47, "HSE06-D3(BJ)": -1.55, "rev-vdW-DF2": -1.72, "RPBE": -1.46, "ωB97M-V": -1.45}, "agreement": "The slab's 4 methods with dispersion agree on the sign, and span 0.27 eV, or 16% of r²SCAN+rVV10's value. RPBE, without dispersion, has the same sign as r²SCAN+rVV10.", "zero_point_term_to_add_eV": {"r²SCAN+rVV10": 0.06}}, {"quantity": "desorption energy of what leaves", "definition": "The energy of the products apart less that of the path's end. It includes the surface's relaxation afterwards, and no barrier to it was searched for.", "eV": {"r²SCAN+rVV10": -0.14, "CCSD(T) on a cluster": -0.4, "HSE06-D3(BJ)": -0.28, "rev-vdW-DF2": -0.06, "RPBE": -0.07, "ωB97M-V": -0.42}, "agreement": "The slab's 4 methods with dispersion agree on the sign, and span 0.36 eV, or 257% of r²SCAN+rVV10's value. RPBE, without dispersion, has the same sign as r²SCAN+rVV10.", "zero_point_term_to_add_eV": {"r²SCAN+rVV10": -0.12}}], "notes": ["A separate search over sites and conformers found no product of this equation alone that lies more than 0.05 eV below this path's.", "DFT's first path began at -1.59 eV from the reactants apart in r²SCAN+rVV10, had no saddle, and left the barrier unknown. It then tried the proposed paths that have saddles. That gave a path whose saddles and end reach -1.65 eV, and whose last energy, with any further reactions, is -1.56 eV. It was less sound or not clearly better, so this record gives the first. The first's last energy is -1.84 eV."], "states": {"about": "All of these are r²SCAN+rVV10's, unless a key names another method. An atom's number is its place in the cell, and a bonded neighbour is any atom within about 1.3 times the sum of the covalent radii, which at a saddle can be a mere contact. Energies count from the surface before the step, with any arriving gas far away. Stiff vibrations are the harmonic ones above 1300 cm⁻¹, of the atoms around the reacting bonds alone. Atoms' moments are Hirshfeld's. A slab's gap and edges are those of the whole thin slab at its k-points, surface states and underside included, so they aren't the material's own. Where a molecule has no bound empty level, its LUMO is a state of its box. The dipole is the whole cell's, and is positive where its positive end is on top.", "in_order": [{"state": "the surface before the step", "is": "a minimum", "lengths_Å": {"Si112–H114": 1.48}, "stiff_vibrations_per_cm": [2221, 2232], "bonded_neighbours_Å": {"Si112": "H114 1.48, H113 1.48, O105 1.63, N117 1.75", "H114": "Si112 1.48"}, "bader_charges_e": {"Si112": 3.05, "H114": -0.7}, "gap_eV": {"r²SCAN+rVV10": 5.18, "HSE06-D3(BJ)": 6.03}, "band_edges_from_the_vacuum_eV": {"r²SCAN+rVV10": {"highest_filled": -6.23, "lowest_empty": -1.04}, "HSE06-D3(BJ)": {"highest_filled": -6.9, "lowest_empty": -0.87}}, "dipole_e_Å": 0.4}, {"state": "the arriving gas", "is": "a molecule of HO", "stiff_vibrations_per_cm": [3717], "bonded_neighbours_Å": {"O130": "H131 0.97"}, "bader_charges_e": {"O130": -0.56}, "moments_muB": {"molecule": 1.0, "O130": 0.96}, "homo_lumo_gap_eV": {"r²SCAN+rVV10": 2.34, "HSE06-D3(BJ)": 4.1}}, {"state": "the adsorbed complex", "is": "a minimum off the path, the lowest that was found with the gas whole, which may lie at another site", "energy_eV": -2.31, "lengths_Å": {"O130–Si112": 1.76, "H131–Si112": 2.32}, "stiff_vibrations_per_cm": [2168, 2180, 3823], "bonded_neighbours_Å": {"Si112": "H113 1.49, H114 1.49, O105 1.64, O130 1.76, N117 2.04", "O130": "H131 0.96, Si112 1.76", "H131": "O130 0.96"}, "bader_charges_e": {"Si112": 3.11, "O130": -1.38, "H131": 0.57, "sum over the atoms from the gas": -0.81}, "moments_muB": {"cell": 1.0, "N117": 0.67}, "gap_eV": {"r²SCAN+rVV10": 2.76, "HSE06-D3(BJ)": 3.85}, "dipole_e_Å": 0.57}, {"state": "the path's start", "is": "a minimum", "energy_eV": -1.59, "lengths_Å": {"Si112–O130": 1.68, "Si112–H114": 1.52}}, {"state": "the path's end", "is": "a minimum", "energy_eV": -1.7, "lengths_Å": {"Si112–O130": 1.65, "Si112–H114": 2.4}, "stiff_vibrations_per_cm": [2227, 3832], "bonded_neighbours_Å": {"Si112": "H113 1.48, O105 1.62, O130 1.65, N117 1.72", "H114": "none", "O130": "H131 0.96, Si112 1.65"}, "bader_charges_e": {"Si112": 3.18, "H114": -0.12, "O130": -1.44}, "moments_muB": {"cell": 1.0, "H114": 0.44, "N117": 0.24}, "gap_eV": {"r²SCAN+rVV10": 2.43, "HSE06-D3(BJ)": 3.2}, "dipole_e_Å": 0.62}, {"state": "the surface after the step", "is": "a minimum", "lengths_Å": {"Si112–O130": 1.65}, "stiff_vibrations_per_cm": [2235, 3847], "bonded_neighbours_Å": {"Si112": "H113 1.48, O105 1.62, O130 1.65, N117 1.72", "O130": "H131 0.96, Si112 1.65"}, "bader_charges_e": {"Si112": 3.18, "O130": -1.43}, "gap_eV": {"r²SCAN+rVV10": 5.09, "HSE06-D3(BJ)": 5.89}, "band_edges_from_the_vacuum_eV": {"r²SCAN+rVV10": {"highest_filled": -6.08, "lowest_empty": -1.0}, "HSE06-D3(BJ)": {"highest_filled": -6.77, "lowest_empty": -0.88}}, "dipole_e_Å": 0.49}, {"state": "the leaving gas", "is": "an atom of H", "bonded_neighbours_Å": {"H114": "none"}, "bader_charges_e": {"H114": 0.0}, "moments_muB": {"molecule": 1.0, "H114": 1.0}}]}, "structures": {"about": "Positions in Å of the reacting groups and the atoms that hold them, with the vacuum along +z. The slab is periodic in its plane, so two bonded atoms may be printed a cell apart. The minima and saddles are r²SCAN+rVV10's.", "the path's start": "O105 4.83 11.85 14.31; Si112 3.84 12.44 15.50; H113 4.86 12.36 16.65; H114 2.54 12.49 14.70; N117 3.12 10.99 16.43; O130 3.59 14.09 15.71; H131 4.24 14.55 16.25", "the path's end": "O105 4.91 11.80 14.29; Si112 4.68 12.57 15.70; H113 5.99 13.05 16.19; H114 2.46 11.67 15.59; N117 3.90 11.45 16.74; O130 3.70 13.89 15.57; H131 4.15 14.74 15.47"}, "notes_on_the_results": {"doubts": ["In the adsorbed complex the surface's own atoms have moments of 1.0 μB in all, where they had almost none. So an electron has already passed, or a bond has opened, and any value that counts from that state isn't from the unreacted gas.", "The products apart lie below the path's end, so the surface or the molecule has rearranged, and the desorption energy is no plain binding energy."]}, "run_times": ["search for the lowest product with the learned potential PET-MAD and D3(BJ), 2 runs (131 to 145 atoms): 606 to 860 s each on 16 vCPUs (AMD EPYC).", "first guesses at the step's saddles with the learned potential PET-MAD and D3(BJ) (145 atoms): 593 s on 16 vCPUs (AMD EPYC).", "relaxations with a learned potential, and not DFT (129 atoms): 47 s on one shared H100.", "checks of the proposed structures with the learned potential PET-MAD and D3(BJ) (145 atoms): 103 s on 8 vCPUs (AMD EPYC).", "r²SCAN+rVV10 relaxation in our DFT code, with the learned potential PET-MAD choosing the steps, 14 runs (112 to 131 atoms): 32 to 488 s each on 16 vCPUs (AMD EPYC, Intel Xeon).", "r²SCAN+rVV10 single point in our DFT code, with a search for lower electronic states, 21 runs (112 to 131 atoms): 43 to 602 s each on 16 vCPUs (AMD EPYC, AMD EPYC 9755, Intel Xeon).", "r²SCAN+rVV10 relaxation of a molecule in our DFT code, with the learned potential PET-MAD choosing the steps (33 atoms): 34 s on 16 vCPUs (AMD EPYC).", "r²SCAN+rVV10 single point of a molecule in our DFT code, with a search for lower electronic states (33 atoms): 33 s on 16 vCPUs (AMD EPYC).", "search for the step's paths with the learned potential PET-MAD and D3(BJ) (131 atoms): 5,995 s on 16 vCPUs (AMD EPYC).", "r²SCAN+rVV10 relaxation of a molecule in our DFT code, with the learned potential PET-MAD choosing the steps, 2 runs (1 to 2 atoms): 27 to 30 s each on 8 vCPUs (AMD EPYC).", "r²SCAN+rVV10 single point of a molecule in our DFT code, with a search for lower electronic states, 2 runs (1 to 2 atoms): 20 to 27 s each on 8 vCPUs (AMD EPYC).", "r²SCAN+rVV10 search for saddles and their ends in our DFT code, with the learned potential PET-MAD choosing the steps, 3 runs (131 atoms): 911 to 17,810 s each on 16 vCPUs (AMD EPYC).", "rev-vdW-DF2 single point of a molecule in our DFT code, with a search for lower electronic states, 2 runs (1 to 2 atoms): 17 to 20 s each on 8 vCPUs (AMD EPYC).", "RPBE single point of a molecule in our DFT code, with a search for lower electronic states, 2 runs (1 to 2 atoms): 9 to 10 s each on 8 vCPUs (AMD EPYC).", "HSE06-D3(BJ) single point of a molecule in our DFT code, with a search for lower electronic states, 2 runs (1 to 2 atoms): 9 to 11 s each on 8 vCPUs (AMD EPYC).", "ωB97M-V single point of a molecule in our DFT code, with a search for lower electronic states, 2 runs (1 to 2 atoms): 31 to 33 s each on 8 vCPUs (AMD EPYC).", "rev-vdW-DF2 single point in our DFT code, with a search for lower electronic states, 3 runs (129 to 131 atoms): 48 to 133 s each on 16 vCPUs (Intel Xeon).", "RPBE single point in our DFT code, with a search for lower electronic states, 3 runs (129 to 131 atoms): 34 to 95 s each on 16 vCPUs (AMD EPYC, Intel Xeon).", "HSE06-D3(BJ) single point in our DFT code, with a search for lower electronic states (129 atoms): 326 s on 16 vCPUs (Intel Xeon).", "ωB97M-V single point in our DFT code, with a search for lower electronic states (129 atoms): 759 s on 16 vCPUs (Intel Xeon).", "rev-vdW-DF2 single points on 3 structures in our DFT code, with a search for lower electronic states (131 atoms): 188 s on 16 vCPUs (AMD EPYC).", "RPBE single points on 3 structures in our DFT code, with a search for lower electronic states (131 atoms): 118 s on 16 vCPUs (AMD EPYC).", "HSE06-D3(BJ) single points on 3 structures in our DFT code, with a search for lower electronic states (131 atoms): 42 s on one H100.", "ωB97M-V single points on 3 structures in our DFT code, with a search for lower electronic states (131 atoms): 162 s on one H100.", "r²SCAN+rVV10 force constants by finite differences in our DFT code, 8 runs (129 to 131 atoms): 313 to 2,704 s each on 16 vCPUs (AMD EPYC, Intel Xeon).", "r²SCAN+rVV10 force constants by finite differences in our DFT code, 2 runs (1 to 2 atoms): 34 to 64 s each on 8 vCPUs (AMD EPYC).", "HSE06-D3(BJ) single point in our DFT code, with a search for lower electronic states, 2 runs (130 to 131 atoms): 14 to 19 s each on one H100.", "ωB97M-V single point in our DFT code, with a search for lower electronic states, 2 runs (130 to 131 atoms): 26 to 35 s each on one H100.", "rev-vdW-DF2 single points on 4 structures in our DFT code, with a search for lower electronic states (131 atoms): 245 s on 16 vCPUs (AMD EPYC).", "RPBE single points on 4 structures in our DFT code, with a search for lower electronic states (131 atoms): 552 s on 16 vCPUs (Intel Xeon).", "HSE06-D3(BJ) single points on 4 structures in our DFT code, with a search for lower electronic states (131 atoms): 53 s on one H100.", "ωB97M-V single points on 4 structures in our DFT code, with a search for lower electronic states (131 atoms): 106 s on one H100.", "single points of a molecule or a capped cluster in HSE06-D3(BJ), ωB97M-V, r²SCAN+rVV10, in a triple-zeta basis, in our DFT code, 6 runs (1 to 10 atoms): 3 to 43 s each on 8 vCPUs (AMD EPYC, Intel Xeon).", "CCSD(T) of a molecule or a capped cluster in a triple-zeta basis, with MP2 in a quadruple-zeta one, in our DFT code, 6 runs (1 to 10 atoms): 2 to 105 s each on 8 vCPUs (AMD EPYC, Intel Xeon)."]}